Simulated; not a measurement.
{"formula": "VCoIr", "space_group": "P6_3/mmc", "property": "magnetic ground state among collinear orders", "method": {"name": "r²SCAN", "program": "dft", "known_error": "On metals of V to Ni other than oxides and halides in our tests, it told rightly whether a magnet has a net moment or is an antiferromagnet in 82 of 96, made strong magnets' net moments 14% too large on average, and gave moments to 13 of 22 that have no magnetic order. Its competing phases and elements may have used any of our builds. Put on one zero, their energies agreed within 0.13 meV per atom in nine of ten, but about one magnetic run in fifty ended in another state."}, "notes": ["The moments are spins alone, and a site's is that within a sphere whose radius is about 0.4 of its atom's shortest bond.", "The values with spin–orbit coupling rest on a further run, with no atom moved and the spins started along c. All the others leave it out.", "r²SCAN puts the magnetic metals Cr, Fe and Co too low in energy beside many of their compounds, so one that has been made can seem unstable, most of all where that element is among its competing phases.", "Plain r²SCAN's moments in the antiferromagnetic metals that we tested were about right where the measured ones are large, but 1 to 2 μB too high where those are about 2 μB or less. Plain r²SCAN also gives moments, small or large, to many metals that have no magnetic order."], "caution": "Some of these results are doubtful; see the notes after them.", "structure": {"cell": {"a": 4.064, "c": 5.248}, "sites": [["V", "2c", "1/3", "2/3", 0.25], ["Co", "2d", "1/3", "2/3", 0.75], ["Ir", "2a", 0, 0, 0]], "relaxed_in": "r²SCAN", "starting_structure": "a calculated one from the Alexandria database"}, "values": {"magnetic_order": "antiferromagnetic", "kind_of_order_is_decided_in_this_method": true, "net_moment_μB_per_formula_unit": 0.0, "site_moments_μB": {"V": [0.61, -0.61], "Co": [1.27, -1.27]}, "with_spin_orbit": {"sizes_of_spin_moments_μB": {"V": 0.63, "Co": 1.28}}, "without_it_on_the_same_k_points": {"sizes_of_spin_moments_μB": {"V": 0.62, "Co": 1.27}}, "list_of_orders": [{"order": "the ground state's order (spins opposed in all of the Co–V pairs at 2.35 Å, none at 2.63 Å, all of the V–V pairs at 3.52 Å and all of the Co–Co pairs at 3.52 Å)", "energy_meV_per_magnetic_atom": -14.5}, {"order": "Co opposed to V (spins opposed in all of the Co–V pairs at 2.35 Å, all at 2.63 Å, none of the V–V pairs at 3.52 Å and none of the Co–Co pairs at 3.52 Å)", "energy_meV_per_magnetic_atom": 0}, {"order": "spins opposed in all of the Co–V pairs at 2.35 Å, half at 2.63 Å, half of the V–V pairs at 3.52 Å and half of the Co–Co pairs at 3.52 Å", "energy_meV_per_magnetic_atom": 5.7}]}, "ground_state": {"method": "r²SCAN", "program": "dft", "energy_above_hull_meV_per_atom": 47}, "notes_on_the_results": {"notes": ["By their coarse meshes of k-points, the list's energies can be several meV off.", "Spins are opposed in all of the Co–V pairs at 2.35 Å and in none at 2.62 Å. The spins form alternating (100) layers, 1.2 to 2.3 Å apart.", "This is the lowest state found from 14 collinear starts. The list's distances and energies, per V or Co atom, are from rougher runs with fewer k-points, on the structure relaxed from parallel spins. With the two compared states relaxed and with the full k-points, this state lies 14.7 meV per V or Co atom below the state that parallel spins led to. Some spins of a parallel start turned over by themselves, so there is no relaxed parallel state to compare with. The list leaves out further states, from +21 up."]}}